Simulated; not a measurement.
{"formula": "Pd3PtB", "space_group": "Imma", "property": "plasma frequency and Fermi velocity", "method": {"name": "r²SCAN", "program": "The DFT code and BoltzTraP2 26.3.1", "known_error": "In our tests on 28 metals, its plasma frequencies missed the measured ones by 13% in the median and were mostly too high, most of all in the magnets Fe and FeSn, at 1.7 and 2.6 times the measured."}, "notes": ["BoltzTraP2 interpolated the bands from 4913 irreducible k-points. The sums over the Fermi surface are at 300 K, without spin–orbit coupling. The plasma frequency is Drude's, unscreened. All electrons are taken to have one mean free path λ, which isn't calculated. Correlations that make electrons heavier are left out."], "structure": {"cell": {"a": 6.069, "b": 7.958, "c": 5.702}, "sites": [["Pd", "4e", 0, 0.25, 0.5096], ["Pd", "8g", 0.25, 0.5098, 0.25], ["Pt", "4e", 0, 0.25, 1.0013], ["B", "4c", 0.25, 0.25, 0.25]], "relaxed_in": "r²SCAN", "starting_structure": "a calculated one from the Alexandria database"}, "values": {"plasma_frequency_eV": 5.05, "rms_fermi_velocity_1e5_m_per_s": 6.41, "resistivity_times_mean_free_path_1e-16_ohm_m2": 12.8, "lowest_plasma_frequency_eV": 4.92, "highest_plasma_frequency_eV": 5.3, "resistivity_times_mean_free_path_along_best_axis_1e-16_ohm_m2": 11.3, "resistivity_times_mean_free_path_along_worst_axis_1e-16_ohm_m2": 14.5}, "ground_state": {"method": "r²SCAN", "program": "dft", "energy_above_hull_meV_per_atom": 0, "magnetic_order": "none"}, "notes_on_the_results": {"notes": ["The plasma frequency is 5.30 eV along c, 4.93 along a and 4.92 along b, with a root mean square of 5.05. On their own k-mesh, these sums have 0.33 states per eV and atom at the Fermi level.", "The resistivity times λ is 11.3 × 10⁻¹⁶ Ω m² along c, 13.0 along a and 14.5 along b, with a harmonic mean of 12.8."]}, "run_times": {"this_property": ["r²SCAN single point with band energies (10 atoms, 7×7×7 k-mesh, bands at 95 k-points): 21 s on 4 vCPUs (AMD EPYC).", "r²SCAN single point with band energies, 13 runs (10 atoms, 7×7×7 k-mesh): from 10 s (bands at 244 k-points) to 26 s (bands at 320 k-points) on 16 vCPUs, summing to 4.0 min.", "BoltzTraP2, band interpolation and Boltzmann transport, 4 runs (10 atoms, 10 bands): from 9 s (95 irreducible k-points) to 21 s (1,728 irreducible k-points) on 4 vCPUs (AMD EPYC), summing to 50 s.", "BoltzTraP2, band interpolation and Boltzmann transport (10 atoms, 10 bands, 4,913 irreducible k-points): 85 s on 32 vCPUs (AMD EPYC).", "Together these used 1.9 vCPU-hours."]}}